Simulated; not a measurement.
{"property": "capture of carriers at a defect's level", "host": "bulk 2H-WS₂", "formula": "WS2", "space_group": "P6_3/mmc", "defect": "N on a site of S", "symbol": "N_S", "level": "(0/-1)", "series": ["Capture at the levels of N_S in bulk 2H-WS₂", "Capture at the (0/-1) level of N_S in bulk 2H-WS₂, alone and with a neighbouring defect", "Capture at the (0/-1) level of defects on a site of S in bulk 2H-WS₂", "Capture at the (0/-1) level of N on an anion's site, in several hosts"], "method": "Every value is calculated by DFT, and not measured, in our plane-wave PAW DFT code. Each is under its method's name: the screened hybrid HSE06; DD-r²SCAN, which is r²SCAN with a share of 1/ε∞ = 0.092 of unscreened exact exchange; the middle-range hybrid HISS; or plain r²SCAN, whose gap is too narrow. The cell has 120 sites, on the measured lattice (Schutte et al., Journal of Solid State Chemistry, 1987, doi:10.1016/0022-4596(87)90057-0), with one mean-value k-point and smooth cutoffs centred on 480 eV (HSE06 and HISS) and 510 eV (DD-r²SCAN and r²SCAN). Each charge's start came from a search of many sites, shapes and spins in r²SCAN and HSE06, on an earlier build. HSE06 relaxed those starts. To find two states that a downhill path joins, one charge's structure is then given the other charge and relaxed. Each method relaxed both states at those spins, and followed each along the line through the minima, with closed shells kept unpolarised. Lower electronic states were searched for at both minima's structures, and not at the other points. The points take a looser SCF tolerance than the default, which moved a test's energy by under 0.2 meV. Where the carrier leaves its orbital on the defect, the difference of the two curves is extended as a straight line. Levels have Kumagai and Oba's correction (Phys. Rev. B 89, 195205), and count from that method's own band edges. Cross-sections follow Alkauskas, Yan and Van de Walle (Phys. Rev. B 90, 075202), on each method's anharmonic curves. All take HSE06's electron–phonon coupling with the bands within 26 meV of the edge, uncorrected for the cell's charge, and a point charge's Sommerfeld factor at HSE06's harmonic mean mass. That analysis is by our own code. There is no spin–orbit coupling, dispersion term, vibrational entropy or narrowing of the gap by vibrations.", "lab_check": {"result": "This kind missed most of the marks that were set before it was compared with measurements. Only its levels passed. The figures are HSE06's, mostly for Si, Ge and GaN, and no gate oxide or silicon nitride was checked.", "levels": "Passed in HSE06 and DD-r²SCAN, and missed in the other two. 55 of 57 were found, and missed by 0.13 eV on average (10% of the gap), and by up to 0.67. DD-r²SCAN's missed by 0.13, HISS's by 0.18 and r²SCAN's by 0.28. Differences within a host missed by 0.14 eV, which is 90% of their mean size, though those over 0.2 eV had the right sign in 93% of pairs. The only three in oxides (Ga₂O₃ and ZnO) were all about 0.4 eV too shallow (34 to 71% of their depth). HSE06's gaps of GaN and AlN are 8% too narrow, and the other hybrids' 5 to 16% too wide. Oxides' gaps may be further off.", "relaxation_energies": "Missed. 20 were too large by 0.17 eV on average (53% of the measured mean), as an offset and not a factor, and the other hybrids' were larger still. In GaN about 0.07 eV of that comes from how the measured ones are defined. Changes within a host were good to 28%, and those over 0.1 eV had the right sign in 96% of pairs. Ten phonon energies were 37% too low, largely as they leave out the ions beyond the cell.", "light": "Missed. All 16 energies were too low, by 0.45 eV on average (17%; DD-r²SCAN's missed by 12% and HISS's by 11%) and by up to 1.3 in ZnO, though changes over 0.2 eV within a host all had the right sign. Ten widths in GaN were within 11% on average, but their order was unreliable.", "cross_sections": "Missed badly. 30 of 44 got a value. The 16 that release under three times their relaxation energy were off by a median factor of 10, and by up to 10⁵. The other 14 were off by a median factor of about 6,000, and by up to 10¹⁰ or more, nearly all too low, as were all 7 at attractive centres.", "barriers": "Missed. The cross-sections' own had a value for only 11, which missed by 0.02 eV on average, or as much as their size. Of the 16 classical barriers on the curves, 8 were under 0.1 eV, and the rest were 0.12 to 2.3 eV. So a high barrier or a small cross-section here doesn't show that the real capture is slow."}, "known_error": "A random sample, of 69 levels of 25 defects, was repeated in HSE06 in a cell about twice as large, at one k-point. In gaps over 2 eV the levels moved by 0.3% of the gap on average, the relaxation energies by 1.5% of their mean and the barriers by 5% of theirs. In narrower gaps those were 1.3%, 7% and 27%, the last mostly in a few cases. Cross-sections typically moved under twofold, but at worst by over 10⁵ (in Ge). By the later, fuller set of those repeats, about one in nine distances between the minima, and one in seven Huang–Rhys factors, moved by 10% or more. Searching 26 crossings in all coordinates changed their barriers by about 20% of their mean, and lowered 5 by over 0.1 eV. In a small cell, VASP's HSE06 repeated 172 sums of the two relaxation energies to 0.3% of their mean in the wider gaps, and to 0.5% in the narrower. In one more it ended in another electronic state, and was 55% higher. A barrier that rests on an extended curve is rough. Searching 61 defects again, with three times the random moves, found a lower state at 7 of their 183 stable charges (4%).", "definitions": "Q is the mass-weighted distance along the straight line from the higher charge's minimum (x = 0) to the lower's (x = 1). A charge's relaxation energy is its energy at the other's structure above its own minimum. Its phonon energy is from the cell's curvature along Q about that minimum, and its Huang–Rhys factor counts the phonons in its relaxation. A barrier on the curves is the least classical energy at which the two states meet, with the carrier at its band's edge. Tunnelling or a crossing off the line can make a real activation energy far lower, and a repulsive centre's field adds to it. Marcus's is (released − λ)²/4λ, for the mean relaxation energy λ, where the two are within twofold. A capture is inverted if it releases more than the final charge's relaxation energy. Light's energies are vertical ones, between the level and that band's edge. They're given where they lie in the gap and both charges keep the carrier on the defect, and don't show that it glows. A width is at half height, for a Gaussian. It takes one vibration along the line for all those in the cell, and so is narrower than they would give wherever soft and stiff ones both take part. A cross-section is for direct capture by many phonons alone, into one final structure, and is the coefficient over √(3kT/m), with the density-of-states mass. It leaves out capture through excited or hydrogen-like states, other vibrations, Auger capture and light, so a real one can be far larger. The carrier is taken to be in its band, though many oxides trap holes by themselves. A host's atom between the sites, with an empty site beside it, has sometimes just swung aside by about 1 Å, with its bonds whole. A small v is a vacancy.", "notes_with_values_in_HSE06_unless_they_name_another_method": ["Some of these results are doubtful; see the notes after them."], "band_gap_eV": {"HSE06": 1.51, "DD-r²SCAN": 1.51, "HISS": 1.65, "r²SCAN": 1.09}, "level_above_valence_band_eV": {"HSE06": 0.19, "DD-r²SCAN": 0.24, "HISS": 0.17, "r²SCAN": 0.11}, "distance_between_the_minima_u½Å": {"HSE06": 0.53, "DD-r²SCAN": 0.52, "HISS": 0.6, "r²SCAN": 0.44}, "longest_move_of_an_atom_Å": {"HSE06": 0.03, "DD-r²SCAN": 0.03, "HISS": 0.03, "r²SCAN": 0.03}, "states": [{"charge": 0, "net_spin_μB": 1, "structure_in_HSE06": "One N lies 0.58 Å from a 3-fold site of S, with 3 W at 2.00 to 2.01 Å.", "relaxation_energy_eV": {"HSE06": 0.02, "DD-r²SCAN": 0.02, "HISS": 0.02, "r²SCAN": 0.01}, "phonon_energy_meV": {"HSE06": 24, "DD-r²SCAN": 22, "HISS": 23, "r²SCAN": 23}, "Huang_Rhys_factor": {"HSE06": 0.8, "DD-r²SCAN": 0.71, "HISS": 0.95, "r²SCAN": 0.54}}, {"charge": -1, "net_spin_μB": 0, "structure_in_HSE06": "One N lies 0.54 Å from a 3-fold site of S, with 3 W at 2.02 Å.", "relaxation_energy_eV": {"HSE06": 0.02, "DD-r²SCAN": 0.02, "HISS": 0.02, "r²SCAN": 0.01}, "phonon_energy_meV": {"HSE06": 25, "DD-r²SCAN": 23, "HISS": 23, "r²SCAN": 24}, "Huang_Rhys_factor": {"HSE06": 0.84, "DD-r²SCAN": 0.74, "HISS": 1.0, "r²SCAN": 0.54}}], "electron_capture": {"reaction": "N_S(0) + e⁻ → N_S(-1)", "centre": "neutral", "energy_released_eV": {"HSE06": 1.32, "DD-r²SCAN": 1.27, "HISS": 1.47, "r²SCAN": 0.98}, "barrier_rests_on_an_extended_curve_in": "HSE06, DD-r²SCAN and r²SCAN", "barrier_on_the_curves_eV": {"HSE06": "over 2.5", "DD-r²SCAN": "over 2.5", "HISS": "over 2.5", "r²SCAN": "over 2.5"}, "Marcus's_barrier_eV": {"HSE06": "over 2.5", "DD-r²SCAN": "over 2.5", "HISS": "over 2.5", "r²SCAN": "over 2.5"}, "emitted_light_eV": {"HSE06": 1.3, "DD-r²SCAN": 1.25, "HISS": 1.45, "r²SCAN": 0.97}, "its_width_at_0_K_eV": {"HSE06": 0.06, "DD-r²SCAN": 0.05, "HISS": 0.06, "r²SCAN": 0.04}, "absorbed_light_that_frees_the_carrier_eV": {"HSE06": 1.34, "DD-r²SCAN": 1.28, "HISS": 1.49, "r²SCAN": 0.99}, "doubts_on_the_cross_section": "In HSE06 the capture releases over three times its relaxation energy, where one vibration gives far too little, and other routes usually take over.", "direct_multiphonon_cross_section_at_300_K_cm²": {"HSE06": "under 1e-24", "DD-r²SCAN": "under 1e-24", "HISS": "under 1e-24", "r²SCAN": "under 1e-24"}, "in_HSE06": {"coupling_eV_per_u½Å": 0.0084, "coupling_taken_at": "N_S(-1)", "Sommerfeld_factor_at_300_K": 1.0}}, "hole_capture": {"reaction": "N_S(-1) + h⁺ → N_S(0)", "centre": "attractive", "energy_released_eV": {"HSE06": 0.19, "DD-r²SCAN": 0.24, "HISS": 0.17, "r²SCAN": 0.11}, "barrier_rests_on_an_extended_curve_in": "HSE06, DD-r²SCAN, HISS and r²SCAN", "barrier_on_the_curves_eV": {"HSE06": 0.42, "DD-r²SCAN": "0.9 to 1.3, by where the extension begins", "HISS": 0.29, "r²SCAN": 0.26}, "Marcus's_barrier_eV": {"HSE06": 0.38, "DD-r²SCAN": 0.78, "HISS": 0.25, "r²SCAN": 0.18}, "emitted_light_eV": {"HSE06": 0.18, "DD-r²SCAN": 0.23, "HISS": 0.15, "r²SCAN": 0.1}, "its_width_at_0_K_eV": {"HSE06": 0.05, "DD-r²SCAN": 0.04, "HISS": 0.05, "r²SCAN": 0.04}, "absorbed_light_that_frees_the_carrier_eV": {"HSE06": 0.22, "DD-r²SCAN": 0.26, "HISS": 0.2, "r²SCAN": 0.12}, "no_cross_section": "No usable electron–phonon coupling was obtained."}, "agreement_between_methods": {"the_level_lies": {"in the gap's lower half": "HSE06, DD-r²SCAN, HISS and r²SCAN"}, "the_lower_barrier_on_the_curves_is": {"the hole's": "HSE06, HISS and r²SCAN"}, "the_electron's_capture_is": {"inverted": "HSE06, DD-r²SCAN, HISS and r²SCAN"}, "the_hole's_capture_is": {"inverted": "HSE06, DD-r²SCAN, HISS and r²SCAN"}, "range_of_λ_among_the_hybrids_as_percent_of_its_mean": 32}, "atoms_in_HSE06": {"orbital_that_takes_the_carrier": "By Löwdin's projections at x = 0.5 and one k-point, which can make like atoms differ, it has 14% on N1 (mostly p), and 22% on the half of the atoms that is furthest from the defect.", "bonds_and_near_distances_that_change_most_Å_from_0_to_-1": ["W1–N1 2.004 → 2.017", "W2–N1 2.005 → 2.017", "W3–N1 2.006 → 2.017", "W5–S5 2.407 → 2.415", "W4–S2 2.406 → 2.414", "W6–S4 2.407 → 2.415"], "columns": "atom | place at x = 0, in Å from the defect's middle | move to x = 1, in Å | moments at x = 0 and 1, in μB | Bader charges likewise", "nearest_atoms": ["N1 | 0.00 0.00 0.00 | 0.00 0.00 0.03 | 0.18 0.00 | -1.28 -1.31", "W1 | -1.50 0.86 -1.01 | 0.01 0.00 0.00 | 0.03 0.00 | 1.63 1.62", "W2 | 0.00 -1.73 -1.01 | 0.00 0.01 0.00 | 0.04 0.00 | 1.63 1.62", "W3 | 1.50 0.86 -1.02 | -0.01 0.00 0.00 | 0.03 0.00 | 1.63 1.63", "S1 | 0.00 0.00 -2.70 | 0.00 0.00 0.00 | 0.00 0.00 | -0.70 -0.72", "S2 | -3.10 0.00 0.56 | 0.01 0.01 0.00 | 0.01 0.00 | -0.74 -0.75", "S3 | -1.55 -2.69 0.56 | 0.01 0.01 0.00 | 0.01 0.00 | -0.74 -0.75", "S4 | 1.55 -2.69 0.56 | -0.01 0.00 0.00 | 0.01 0.00 | -0.74 -0.75", "S5 | -1.55 2.69 0.56 | 0.00 -0.01 0.00 | 0.02 0.00 | -0.74 -0.75", "W4 | -4.72 0.91 -0.97 | 0.00 0.01 0.00 | 0.05 0.00 | 1.47 1.45", "W5 | -3.15 3.64 -0.97 | -0.01 0.00 0.00 | 0.05 0.00 | 1.47 1.45", "W6 | 1.58 -4.54 -0.97 | 0.00 -0.01 0.00 | 0.05 0.00 | 1.47 1.45", "S6 | -4.72 -2.73 0.58 | 0.01 0.01 0.00 | 0.00 0.00 | -0.73 -0.74"]}, "curves_in_HSE06": {"columns": "x | Q in u½Å | the cell's energy in eV above its own minimum, of N_S(0) | of N_S(-1). Brackets mark a point that the curve leaves out, as one charge's electrons are changing their state there or before it, and a dash one that wasn't obtained.", "points": ["-11.49 | -6.08 | 2.591 | (3.274)", "-8.40 | -4.45 | 1.396 | 1.859", "-5.50 | -2.91 | 0.601 | 0.891", "-2.67 | -1.42 | 0.141 | 0.284", "0.00 | 0.00 | 0.000 | 0.021", "0.25 | 0.13 | 0.001 | 0.012", "0.50 | 0.26 | 0.005 | 0.005", "0.75 | 0.40 | 0.011 | 0.001", "1.00 | 0.53 | 0.019 | 0.000", "3.58 | 1.90 | (0.247) | 0.139", "6.36 | 3.37 | (0.771) | 0.597", "9.24 | 4.89 | (1.612) | 1.395", "12.30 | 6.51 | (2.836) | 2.592"]}, "host_crystal": {"primitive_cell_Å": ["3.1530 0.0000 0.0000", "-1.5765 2.7306 0.0000", "0.0000 0.0000 12.3230"], "supercell_matrix": [[0, -4, 0], [1, 0, 1], [-5, -3, 0]], "nearest_image_Å": 12.6, "means_over_directions_in_r²SCAN": {"optical_permittivity": 10.84, "static_permittivity": 10.9}, "masses_of_one_band_and_valley_in_HSE06": {"electron": {"density_of_states": 0.49, "harmonic_mean": 0.48}, "hole": {"density_of_states": 0.6, "harmonic_mean": 0.59}}}, "notes_on_the_results": {"notes_with_values_in_HSE06_unless_they_name_another_method": ["In DD-r²SCAN and r²SCAN the carrier's orbital reaches across much of the cell, so its values may depend on the cell's size."]}, "run_times": ["HSE06 relaxation and search for lower electronic states in our DFT code, 3 runs (120 atoms): 27 to 34 s each on one H100.", "HSE06 in our DFT code: both charges' relaxations, the points of both curves, and the searches for lower electronic states (120 atoms): 170 s on one H100.", "HSE06 relaxation of the perfect supercell, and band edges in the primitive cell, in our DFT code (120 atoms): 12 s on one H100.", "HSE06 electron–phonon couplings with the band edges in our DFT code (120 atoms): 187 s on one H100.", "DD-r²SCAN in our DFT code: both charges' relaxations, the points of both curves, and the searches for lower electronic states (120 atoms): 178 s on one H100.", "DD-r²SCAN relaxation of the perfect supercell, and band edges in the primitive cell, in our DFT code (120 atoms): 15 s on one H100.", "HISS in our DFT code: both charges' relaxations, the points of both curves, and the searches for lower electronic states (120 atoms): 252 s on one H100.", "HISS relaxation of the perfect supercell, and band edges in the primitive cell, in our DFT code (120 atoms): 25 s on one H100.", "r²SCAN in our DFT code: both charges' relaxations, the points of both curves, and the searches for lower electronic states (120 atoms): 719 s on 32 vCPUs (Intel Xeon 6975P-C).", "r²SCAN relaxation of the perfect supercell, and band edges in the primitive cell, in our DFT code (120 atoms): 20 s on 32 vCPUs (AMD EPYC 9755)."]}